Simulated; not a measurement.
{"title": "In in place of Al, by its depth in H-covered AlN(0001)", "sort": "surface segregation", "process": "epitaxy on AlN from the vapour, or its doping, pretreatment or contamination", "equation": "In (deep) + Al (shallow) → In (shallow) + Al (deep)", "surface": "H-covered AlN(0001): the face that ends in Al. Three top atoms in four bear H.", "series": [{"series": "surface segregation, as the crystal changes (dopant: In; its sublattice: cation sites; face: (0001); cover: H; with one top atom in four uncovered)", "what_changes": "the crystal", "here": "AlN"}, {"series": "surface segregation, as the dopant changes (its sublattice: cation sites; crystal: AlN; face: (0001); cover: H; with one top atom in four uncovered)", "what_changes": "the dopant", "here": "In"}, {"series": "surface segregation, as the face changes (dopant: In; its sublattice: cation sites; crystal: AlN; cover: H)", "what_changes": "the face", "here": "(0001), with one top atom in four uncovered"}], "method": {"slab": "The slab has 10 atomic layers, and was built at the bulk's r²SCAN+rVV10 lattice constants. Its lowest two layers are held, as is the underside's ending of H on three dangling bonds in four and BF₃ on the fourth. The top's reconstruction and cover were chosen, and weren't tested against others. The dopant was relaxed from the lattice's sites. No other form, such as an interstitial, was searched for. For this record DFT relaxed all but the 45 held atoms of the slab's 150 (Al₅₉InB₃N₆₀H₁₈F₉), in a periodic cell of 10.75 by 10.75 Å at 120° (1.00 nm²) that is 27.5 Å high. Any DFT that went into making the slab beforehand, as for its lattice constants, was done in our DFT code, another plane-wave PAW code.", "dft": "Plane-wave PAW DFT in VASP 6.6.1, with a cutoff of 500 eV, a 2×2 mesh of k-points shifted from Γ by 0.5 and 0.5 of a step, Gaussian smearing of 0.02 eV and a dipole correction. The PAW datasets are VASP's Al, B_GW, F_GW_new, H_GW, In_d and N_GW_new, whose projectors are applied in real space on slabs. Structures were converged on r²SCAN+rVV10's own forces, to 0.03 eV/Å unless a doubt says otherwise, by our optimiser, in which a learned potential only chooses the next point. Each energy is then a single point from a fresh start, with its total moment held at a whole number. Where a closed shell on a slab had orbitals that polarise easily, or a narrow gap, a start with opposed moments was tried too, and a triplet if that won, if the gap was narrow or, in r²SCAN+rVV10, if one atom had filled and empty levels close together. A molecule with a small gap was tried at other total moments. Other methods began from r²SCAN+rVV10's moments, and on a slab kept an open shell's total. The lowest state is given, and that search can miss a lower one. The values in HSE06-D3(BJ), rev-vdW-DF2 and RPBE are such single points on r²SCAN+rVV10's structures, and not those methods' own minima or saddles. RPBE has no dispersion term, so can put a state that dispersion binds, as it does a large adsorbed molecule, far too high. Short launches in RPBE start each run, seed its spins, and print the charges of r²SCAN+rVV10's orbitals, which they then hold still. Their energies and forces, of which VASP can warn, aren't used.", "search": "Each slab was relaxed by DFT from the built lattice, with no search for rebuilt forms, so a lower form may exist."}, "known_errors": ["This sort of step missed our check against measurements. Against 6 measured segregation enthalpies on Si(001) and Ge(001), r²SCAN+rVV10 was off by 0.29 eV on average (53% of their mean size), and too low in 4. On the same structures the error was 0.30 eV (53%) in HSE06-D3(BJ), 0.26 eV (47%) in rev-vdW-DF2, 0.28 eV (51%) in RPBE. Of 9 differences over 0.3 eV between those cases, r²SCAN+rVV10 had the right sign in 8, and was off by 0.39 eV (72%) on average. The references are all one laboratory's, from growth that may not have reached equilibrium, and no compound was checked. These checks, and any counts of repeated searches, are from calculations in our DFT code, another code. On our DFT code's structures for 81 cases, VASP's barriers and energies differed from that code's by a mean 0.016 eV in r²SCAN+rVV10 (1.4% of their mean size), by 0.009 eV or less in HSE06-D3(BJ) and RPBE (under 1%), and by 0.031 eV in rev-vdW-DF2 (3%). In the 38 quickest of 64 cases that were repeated whole, r²SCAN+rVV10's values differed by a median 0.013 eV (1%). But three of those searches ended with another path or site, and had values up to fourfold, or 1.5 eV, apart.", "In our DFT code, a finer k-mesh moved barriers and reaction energies by under 0.01 eV on average (under 1%), and by 0.17 eV at most.", "Segregation energies can depend more on the k-mesh than that average, where the dopant gives a carrier. A dopant can also give its carrier to the surface's own states, and its energy then needn't have levelled off by the deep reference's layer. Those tests were in our DFT code.", "Energies are electronic ones, extrapolated to no smearing, with no zero-point, thermal or entropy terms and no spin–orbit coupling. They hold for this slab and coverage, and the slab's size wasn't varied for this case."], "doubts": ["Some of these results are doubtful; see the notes after them."], "values": [{"quantity": "segregation energy to the top atomic layer (a covered site)", "definition": "The neutral slab's energy with the In atom there, less that with it in the fifth atomic layer, so it's negative where the shallower site is favoured. There is one In atom to 100 Å² of the face, so neither state is the dilute bulk's. Where a layer has several such sites, the lowest counts. In a covered site the In atom starts bonded to that site's H.", "eV": {"r²SCAN+rVV10": -1.28, "HSE06-D3(BJ)": -1.23, "rev-vdW-DF2": -1.19, "RPBE": -1.22}, "agreement": "The slab's 3 methods with dispersion agree on the sign, and span 0.09 eV, or 7% of r²SCAN+rVV10's value. RPBE, without dispersion, has the same sign as r²SCAN+rVV10."}, {"quantity": "segregation energy to the top atomic layer (a threefold site)", "definition": "As for the value before, at this site.", "eV": {"r²SCAN+rVV10": -0.68, "HSE06-D3(BJ)": -0.62, "rev-vdW-DF2": -0.62, "RPBE": -0.63}, "agreement": "The slab's 3 methods with dispersion agree on the sign, and span 0.06 eV, or 9% of r²SCAN+rVV10's value. RPBE, without dispersion, has the same sign as r²SCAN+rVV10."}, {"quantity": "segregation energy to the third atomic layer", "definition": "As for the value before, at this site.", "eV": {"r²SCAN+rVV10": 0.03, "HSE06-D3(BJ)": 0.06, "rev-vdW-DF2": 0.02, "RPBE": 0.02}, "agreement": "The slab's 3 methods with dispersion agree on the sign, and span 0.04 eV."}], "notes": ["HSE06-D3(BJ)'s exact exchange is on VASP's coarser grid (PRECFOCK = Fast). "], "states": {"about": "All of these are r²SCAN+rVV10's, unless a key names another method. An atom's number is its place in the cell, and a bonded neighbour is any atom within about 1.3 times the sum of the covalent radii, which at a saddle can be a mere contact. A slab's gap and edges are those of the whole thin slab at its k-points, surface states and underside included, so they aren't the material's own. Those points omit Γ, so they can overstate even the slab's gap, and serve only to compare states. The dipole is the whole cell's, and is positive where its positive end is on top. Bader's charges are from VASP's smooth valence density, in basins that critic2 found, and in tests lay up to 0.23 e from those of our DFT code (about 6% of Si's, and 10% of H's). ", "each": [{"state": "In in the top atomic layer (a covered site)", "formula": "Al₅₉InB₃N₆₀H₁₈F₉", "forms_relaxed_by_dft": 1, "bonded_neighbours_Å": {"In6": "H149 1.69, N17 2.18, N16 2.20, N20 2.20"}, "bader_charges_e": {"In6": 1.35}, "gap_eV": {"r²SCAN+rVV10": 4.09, "HSE06-D3(BJ)": 4.89}, "band_edges_from_the_vacuum_eV": {"r²SCAN+rVV10": {"highest_filled": -7.99, "lowest_empty": -3.9}, "HSE06-D3(BJ)": {"highest_filled": -8.49, "lowest_empty": -3.6}}, "dipole_e_Å": -0.38, "positions_Å": "In6 3.55 3.10 19.08; N16 4.54 1.47 17.98; N17 1.68 3.10 17.96; N20 4.54 4.74 17.98; H149 3.63 3.10 20.77"}, {"state": "In in the top atomic layer (a threefold site)", "formula": "Al₅₉InB₃N₆₀H₁₈F₉", "forms_relaxed_by_dft": 1, "bonded_neighbours_Å": {"In1": "N16 2.09, N23 2.09, N13 2.09"}, "bader_charges_e": {"In1": 1.53}, "gap_eV": {"r²SCAN+rVV10": 2.49, "HSE06-D3(BJ)": 3.32}, "band_edges_from_the_vacuum_eV": {"r²SCAN+rVV10": {"highest_filled": -8.0, "lowest_empty": -5.52}, "HSE06-D3(BJ)": {"highest_filled": -8.49, "lowest_empty": -5.17}}, "dipole_e_Å": -0.36, "positions_Å": "In1 3.58 0.00 18.69; N13 1.63 0.00 17.96; N16 4.56 1.69 17.96; N23 4.56 -1.69 17.96"}, {"state": "In in the third atomic layer", "formula": "Al₅₉InB₃N₆₀H₁₈F₉", "forms_relaxed_by_dft": 2, "bonded_neighbours_Å": {"In28": "N42 2.10, N40 2.10, N37 2.13, N16 2.16"}, "bader_charges_e": {"In28": 1.49}, "gap_eV": {"r²SCAN+rVV10": 3.82, "HSE06-D3(BJ)": 4.63}, "band_edges_from_the_vacuum_eV": {"r²SCAN+rVV10": {"highest_filled": -8.03, "lowest_empty": -4.21}, "HSE06-D3(BJ)": {"highest_filled": -8.53, "lowest_empty": -3.9}}, "dipole_e_Å": -0.41, "positions_Å": "N16 4.47 1.54 18.38; In28 4.50 1.59 16.22; N37 3.51 -0.13 15.45; N40 6.44 1.55 15.41; N42 3.49 3.25 15.42"}, {"state": "In in the fifth atomic layer", "formula": "Al₅₉InB₃N₆₀H₁₈F₉", "forms_relaxed_by_dft": 2, "bonded_neighbours_Å": {"In49": "N64 2.10, N71 2.10, N61 2.10, N37 2.14"}, "bader_charges_e": {"In49": 1.52}, "gap_eV": {"r²SCAN+rVV10": 3.78, "HSE06-D3(BJ)": 4.61}, "band_edges_from_the_vacuum_eV": {"r²SCAN+rVV10": {"highest_filled": -8.11, "lowest_empty": -4.33}, "HSE06-D3(BJ)": {"highest_filled": -8.61, "lowest_empty": -3.99}}, "dipole_e_Å": -0.54, "positions_Å": "N37 3.58 0.00 15.83; In49 3.58 0.00 13.69; N61 1.62 0.00 12.92; N64 4.56 1.70 12.94; N71 4.56 -1.70 12.94"}]}, "notes_on_the_results": {"doubts": ["As DFT relaxed the state “In in the fifth atomic layer”, Al1–N37 formed.", "The slab is bonded otherwise in the state “In in the top atomic layer (a covered site)” than in “In in the fifth atomic layer” (Al1–N37 parted), so the energy between them includes that rebuilding.", "The slab is bonded otherwise in the state “In in the top atomic layer (a threefold site)” than in “In in the fifth atomic layer” (In1–N37 parted), so the energy between them includes that rebuilding.", "The slab is bonded otherwise in the state “In in the third atomic layer” than in “In in the fifth atomic layer” (Al1–N37 parted), so the energy between them includes that rebuilding."]}, "run_times": ["r²SCAN+rVV10 relaxation in VASP, with the learned potential PET-MAD choosing the steps, 6 runs (150 atoms): 1,144 to 2,717 s each on 32 vCPUs (AMD EPYC).", "r²SCAN+rVV10 single point in VASP, after a rough start in RPBE, 6 runs (150 atoms): 451 to 1,037 s each on 32 vCPUs (AMD EPYC, Intel Xeon).", "rev-vdW-DF2 single point in VASP, after a rough start in RPBE, 4 runs (150 atoms): 673 to 1,074 s each on 16 vCPUs (AMD EPYC).", "RPBE single point in VASP, after a rough start in RPBE, 4 runs (150 atoms): 457 to 809 s each on 16 vCPUs (AMD EPYC).", "HSE06-D3(BJ) single point in VASP, after a rough start in RPBE, 4 runs (150 atoms): 2,841 to 8,667 s each on 32 vCPUs (AMD EPYC, Intel Xeon)."]}